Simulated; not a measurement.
{"formula": "La2OSeF2", "space_group": "R-3m", "property": "point defect", "of": {"defect": "O vacancy"}, "method": {"name": "HSE06 supercell at one k-point, with the atoms held where r²SCAN left them after a search in PBEsol, and corrected for its size", "program": "VASP 6.6.1, with our DFT code for the band gap and the permittivities, and pydefect 0.10.1 for the correction", "known_error": "Seven anion vacancies' levels were 0.5 eV from measured ones on average."}, "notes": ["Charges from +2 to −2 were calculated, in a supercell of 84 atoms whose images lie 11.0 Å apart. There, at one mean-value k-point, away from Γ, VASP relaxed 14 defect structures with PBEsol, and then, with r²SCAN, the best at each charge that the defect held. A relaxation stops, often at its first step in the second functional, once it is predicted to gain under 4 meV more in the first or 8 meV in the second, and that gain is counted. One that runs out of steps may have up to 50 meV left. The size correction (after Kumagai and Oba) uses a static permittivity of 15.7 to 15.9 by axis.", "Each charge's spin was chosen at a k-point that splits degenerate levels, and in PBEsol unless another came close there, so a higher one may be the true one.", "The remaining notes are on the crystal's structure and ground state.", "The gap in r²SCAN is typically 20 to 30% too narrow, by our tests."], "caution": "Some of these results are doubtful; see the notes after them.", "values": {"host_band_gap_eV": 3.76, "stable_charges": [2, 1, 0, -1, -2], "further_charges_may_be_stable": true, "transition_levels": [{"charges": "+2/+1", "above_valence_band_eV": 2.1, "below_conduction_band_eV": 1.67}, {"charges": "+1/0", "above_valence_band_eV": 3.13, "below_conduction_band_eV": 0.63}, {"charges": "0/-1", "above_valence_band_eV": 3.13, "below_conduction_band_eV": 0.63}, {"charges": "-1/-2", "above_valence_band_eV": 3.61, "below_conduction_band_eV": 0.15}]}, "structure": {"cell": {"a": 4.154, "c": 44.643}, "sites": [["La", "6c", 0, 0, 0.1332], ["La", "6c", 0, 0, 0.2934], ["O", "6c", 0, 0, 0.1862], ["Se", "6c", 0, 0, 0.4207], ["F", "6c", 0, 0, 0.0358], ["F", "6c", 0, 0, 0.348]], "relaxed_in": "r²SCAN", "starting_structure": "a calculated one from the Open Quantum Materials Database"}, "ground_state": {"method": "r²SCAN", "program": "our DFT code", "energy_above_hull_meV_per_atom": 16, "magnetic_order": "none"}, "notes_on_the_results": {"notes": ["VASP then ran HSE06 on five of the defect's structures and on the perfect cell, with the atoms held. Those are the states that were stable in r²SCAN or might become so, and the hybrid hasn't tested any other charge. The valence-band top is the perfect cell's highest level, moved by r²SCAN's step from its k-point to the true top, and the gap of 3.8 eV is HSE06's by our DFT code.", "As the Fermi level rises through the gap, the defect's charge goes from +2 to +1, then 0, then −1, then −2. (+2/+1) lies 2.10 eV above the valence-band top and 1.67 eV below the conduction-band bottom. (+1/0) lies 3.13 eV above the valence-band top and 0.63 eV below the conduction-band bottom. (0/−1) lies 3.13 eV above the valence-band top and 0.63 eV below the conduction-band bottom. (−1/−2) lies 3.61 eV above the valence-band top and 0.15 eV below the conduction-band bottom.", "Counting from the valence-band top, the study from r²SCAN's energies, in the same gap, has (+2/+1) at 2.02 eV; (+1/0) at 3.00 eV; (0/−1) at 3.04 eV; (−1/−2) at 3.48 eV.", "At a charge of +2, its 4 nearest La (at first 2.37 to 2.48 Å away) move about 0.25 Å outwards. At a charge of +1, with one unpaired electron and 86% of the atoms' spin on four La, its 4 nearest La (at first 2.37 to 2.48 Å away) move about 0.15 Å outwards. At a charge of 0, with two unpaired electrons and 68% of the atoms' spin on four La, its 4 nearest La (at first 2.37 to 2.48 Å away) move about 0.1 Å outwards. At a charge of −1, with one unpaired electron and 47% of the atoms' spin on two La, its 4 nearest La (at first 2.37 to 2.48 Å away) move about 0.05 Å outwards. At a charge of −2, with two unpaired electrons and 49% of the atoms' spin on four La, its 4 nearest La (at first 2.37 to 2.48 Å away) move about 0.05 Å outwards.", "Much of the conduction-band bottom lies on La, whose 4f levels r²SCAN misplaces, so the defect's levels are less sure than usual. That near the conduction-band bottom, and at so high a charge, (−1/−2) may not lie in the gap at all, given the error of the correction for the cell's size.", "The study in r²SCAN has these doubts, which the hybrid hasn't tested. With the Fermi level at the valence-band top, F on O's site and a distant vacancy of F together cost 1.0 eV less, so there this vacancy may turn into such a pair.", "In r²SCAN another spin lay about as low at a charge of −1. The hybrid wasn't run with that spin, so such a charge may be more stable than it seems here.", "The charge 0 is stable by only 0.01 eV, which is within this method's error, so it may not be stable at all. HSE06 often makes so wide a gap too narrow, by a few tenths of an eV or, in the widest, by over 2 eV, so levels may lie further from one edge or both than is given, and one just inside the true gap may be missed.", "The remaining notes are on the crystal's structure and ground state.", "The crystal lies 16 meV per atom above another structure of this formula, one from OQMD in space group P6_3/m."]}, "run_times": {"this_property": ["Our DFT code, r²SCAN single point (12 atoms, 49 k-points): 5 s on 4 vCPUs (AMD EPYC).", "Our DFT code, HSE06 single point with band energies (12 atoms, 25 k-points, bands at 3 k-points): 45 s on 16 vCPUs (AMD EPYC).", "Our DFT code, r²SCAN single point with band energies (12 atoms, 100 k-points, bands at 4 k-points): 11 s on 4 vCPUs (AMD EPYC).", "Our DFT code, r²SCAN DFPT Γ-point phonons, permittivity and Born charges with their ground state (12 atoms, 49 k-points, further k-points of its own for the field's response): 29 s on 16 vCPUs (AMD EPYC).", "pydefect, finite-size charge corrections, 20 runs: 2 to 4 s each on 4 vCPUs, summing to 51 s.", "Its runs, timed or not, include those on the perfect crystal, and the semilocal search for the defect's structures."]}}